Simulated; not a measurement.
{"formula": "La6Ir2C", "space_group": "P2_1/c", "property": "orbital make-up of the electronic states", "method": {"name": "r²SCAN, with Löwdin's projections of the states", "program": "our DFT code", "known_error": "In our tests on 61 crystals, our DFT code and VASP agreed within 0.05 eV on a centre and 1 point on a share nine times in ten, but another choice of orbitals often changes a share by 10 to 60% of itself, and typically moves a centre by 0.1 eV, or by 0.3 for an early metal's d and 0.7 for a metal's p."}, "notes": ["Our DFT code projects the states on free atoms' orbitals, made orthogonal by Löwdin's method, and our own script averages over energy, so counts and shares are approximate.", "A shell's centre is the mean energy of the middle 80% of its filled states, over all its element's atoms, and its marks are the means around their 10% and 90% points. Its count includes its share of the bonds, so a formally empty shell has one too.", "Energies are from the Fermi level, and states are counted down to −12 eV, or −17 for La 5d and C 2p. A shell may have gaps between its marks, so its centre is a mean and needn't be a level. Weight in a distant band can pull a mark far out, and the centre too.", "Densities of states are of both spins, and are converged to about 5%, except beside narrow peaks and in dips. Those at the Fermi level are averaged over about 0.1 eV, so beside a steep edge they take in its tail.", "The rest of the states lies in shells that aren't named, such as most elements' outer s, or in no orbital, as between the atoms. Most metals' empty p shells aren't projected on, so their neighbours' counts and shares take in part of that weight.", "The d shell of La is wide enough to take in part of the neighbours' states, so its weight in the filled states and at the Fermi level can be too high.", "The f shell of La is empty in the free atom, so its count is mixed in from other states, and its weight in the filled states and at the Fermi level depends much on the projection.", "These states are calculated without spin–orbit coupling, which would split Ir 5d."], "structure": {"cell": {"a": 6.887, "b": 7.388, "c": 11.968, "beta": 123.23}, "sites": [["La", "4e", 0.1136, 0.0593, 0.2404], ["La", "4e", 0.2415, 0.6904, 0.0693], ["La", "4e", 0.3739, 0.1701, 0.0607], ["Ir", "4e", 0.304, 0.0978, 0.7617], ["C", "2a", 0, 0, 0]], "relaxed_in": "r²SCAN", "starting_structure": "a calculated one from the Alexandria database"}, "values": {"filled_shells": {"La 5d": {"electrons_per_atom": 2.1, "centre_eV": -1.89, "lower_mark_eV": -4.3, "upper_mark_eV": -0.3}, "La 4f": {"electrons_per_atom": 0.2, "centre_eV": -1.81, "lower_mark_eV": -3.3, "upper_mark_eV": -0.2}, "Ir 5d": {"electrons_per_atom": 8.0, "centre_eV": -2.63, "lower_mark_eV": -3.1, "upper_mark_eV": -2.0}, "C 2p": {"electrons_per_atom": 3.1, "centre_eV": -1.9, "lower_mark_eV": -2.8, "upper_mark_eV": -0.8}}, "states_at_the_fermi_level_per_eV_per_atom": 0.95, "mean_states_per_eV_per_atom_in_ranges_from_the_fermi_level": {"−1.5 to 0 eV": 0.59, "−0.3 to 0 eV": 0.83, "0 to 0.3 eV": 0.98, "0 to 1.5 eV": 1.09}, "shares_at_the_fermi_level_percent": {"La 5d": 67, "Ir 5d": 7, "La 4f": 6, "C 2p": 3, "the rest": 17}, "states_at_the_fermi_level_per_eV_per_atom_of_its_element": {"La 5d": 0.96, "La 4f": 0.087, "Ir 5d": 0.3, "C 2p": 0.26}}, "ground_state": {"method": "r²SCAN", "program": "our DFT code", "energy_above_hull_meV_per_atom": 32, "magnetic_order": "none"}, "notes_on_the_results": {"notes": ["Within 1.5 eV of the Fermi level the density of states, per eV and atom and averaged over about 0.1 eV, is highest (1.38) at the upper end of that range. Within 1.5 eV of the Fermi level it is lowest (0.017) at −1.45 eV."]}, "run_times": {"this_property": ["Our DFT code, r²SCAN single point with density of states (18 atoms, 100 k-points, 630-point k-mesh for the density of states): 3.8 min on 16 vCPUs (Intel Xeon)."]}}